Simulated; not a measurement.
{"formula": "K4ReO4", "space_group": "C2/m", "property": "effective masses", "method": {"name": "r²SCAN without spin–orbit coupling or phonons, as the bare bands' conductivity masses, averaged over each edge's carriers at 300 K", "program": "The DFT code and BoltzTraP2 26.3.1"}, "notes": ["A carrier's mass is the harmonic mean over directions.", "The distance to the next band is the least at one k-point, among the states within 0.1 eV of the edge.", "The masses are averaged over magnetic domains.", "Spin–orbit coupling on its heavy atoms can change the masses markedly.", "The moments are held in their order, which a real crystal may have lost at 300 K. Another order, even of nearly the same energy, can halve or double a heavy mass.", "The remaining notes are on the crystal's structure and ground state.", "The magnetic orders were compared without spin–orbit coupling, which is strong on Re, and can change which is lowest.", "r²SCAN can choose the wrong magnetic order, or give one to a crystal that really has none."], "caution": "Some of these results are doubtful; see the notes after them.", "structure": {"cell": {"a": 9.398, "b": 6.255, "c": 6.236, "beta": 106.91}, "sites": [["K", "4i", 0.195, 0, 0.5821], ["K", "4i", 0.3802, 0, 0.1343], ["Re", "2a", 0, 0, 0], ["O", "8j", 0.1098, 0.2095, 0.1979]], "relaxed_in": "r²SCAN", "starting_structure": "a calculated one, made by putting other elements into a structure from the Materials Project or the Crystallography Open Database and relaxing it with the learned potential PET-OMat"}, "values": {"electron_mass_mₑ": 13, "electron_masses_by_direction_mₑ": {"at 18° from the normal to the ab plane": 6.6, "along b": 19, "at 18° from a": 31}, "electron_density_of_states_mass_mₑ": 8.2, "effective_density_of_conduction_states_at_300_K_per_cm3": 5.9e+20, "distance_to_the_next_conduction_band_of_its_spin_eV": 0.28, "hole_mass_mₑ": 23, "hole_masses_by_direction_mₑ": {"at 21° from a": 19, "along b": 19, "at 21° from the normal to the ab plane": 37}, "hole_density_of_states_mass_mₑ": 11, "effective_density_of_valence_states_at_300_K_per_cm3": 9.1e+20, "distance_to_the_next_valence_band_of_its_spin_eV": 2.02}, "ground_state": {"method": "r²SCAN", "program": "dft", "energy_above_hull_meV_per_atom": 32, "magnetic_order": "antiferromagnetic"}, "notes_on_the_results": {"notes": ["The gap of these bands, 0.48 eV, is well under HSE06's, 1.57, but HSE06 can overstate the gaps of such compounds, so either may be the nearer.", "The real crystal may be a metal, without these band edges.", "The magnetic cell is twice as large as the crystal's primitive cell. That folds the bands, so the next band can be the same one, brought from another wavevector.", "The remaining notes are on the crystal's structure and ground state.", "Without a U, the gap in r²SCAN of a compound with moments on an open d shell can be several times too narrow."], "on_the_method": {"known_error": "We have no test on magnets or on bands as narrow as its electrons' and holes', whose masses depend strongly on the functional, and whose real carriers often hop as small polarons."}}, "run_times": {"this_property": ["r²SCAN single point with band energies, 4 runs (18 atoms, 120 k-points, spin-polarised): from 64 s (bands at 85 k-points) to 2.1 min (bands at 320 k-points) on 16 vCPUs, summing to 5.7 min.", "BoltzTraP2, band interpolation and Boltzmann transport (18 atoms, 6 bands, 234 irreducible k-points): 3 s on 4 vCPUs (AMD EPYC).", "Together these used 91 vCPU-minutes."]}}